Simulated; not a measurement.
{"series": "Loss of Cp from MCpMe3 as a radical, in the gas", "what_changes": "the central atom, M", "about": "These values are gathered from the members' own records, and the series may have further members that aren't given here. A pair of members is compared in the methods that have both. The methods disagree on it if two put it in opposite orders, each by more than any stated margin, and it's otherwise too close to tell if one is within that margin. Signs are counted likewise. A percentage is null where the mean size is within the margin. Agreement between methods doesn't show that they're right.", "quantities": [{"quantity": "the reaction's enthalpy at 298 K, in kJ/mol", "methods_and_checks": [{"for": ["PtCpMe3"], "about": "Single points, in Gaussian bases, on PBE0-D3(BJ) structures, with shared vibrational and spin–orbit terms. CCSD(T) is in a triple-zeta basis, with MP2's correction to quadruple zeta. A member may never have been made. The check that follows covers only the members that are marked as within it. On 30 measured transition metals' bond enthalpies (nearly all to F, Cl or methyl, and none of them to Zr or Hf), ωB97M-V is off by a mean of 18 kJ/mol (4.8%), and passes the marks that were set beforehand."}, {"for": ["SiCpMe3", "GeCpMe3", "SnCpMe3"], "about": "Single points, in Gaussian bases, on PBE0-D3(BJ) structures, with shared vibrational and spin–orbit terms. CCSD(T) is in a triple-zeta basis, with MP2's correction to quadruple zeta. A member may never have been made. The check that follows covers only the members that are marked as within it. On 36 measured main-group bond enthalpies (nearly all to H, halogens or alkyls, and none of them to Ga or In), ωB97M-V is off by a mean of 10 kJ/mol (3.1%), and passes the marks that were set beforehand."}], "members": [{"member": "PtCpMe3", "note": "The reaction energy by ωB97M(2) lies 36 kJ/mol outside the range of ωB97M-V, PBE0-D3(BJ) and r²SCAN-D4. Either side may be wrong, as where one determinant describes a species badly.", "ωB97M-V": 308.2, "PBE0-D3(BJ)": 296.9, "r²SCAN-D4": 281.7, "ωB97M(2)": 344.0, "CCSD(T)": 322.6}, {"member": "SiCpMe3", "ωB97M-V": 325.2, "PBE0-D3(BJ)": 305.7, "r²SCAN-D4": 292.3, "ωB97M(2)": 326.8, "CCSD(T)": 320.8}, {"member": "GeCpMe3", "ωB97M-V": 270.8, "PBE0-D3(BJ)": 266.1, "r²SCAN-D4": 252.7, "ωB97M(2)": 282.3, "CCSD(T)": 281.4}, {"member": "SnCpMe3", "ωB97M-V": 240.2, "PBE0-D3(BJ)": 236.3, "r²SCAN-D4": 222.8, "ωB97M(2)": 250.2, "CCSD(T)": 248.5}], "agreement": {"margin": 4.0, "all methods": {"on_each_member's_sign": {"agree": 4, "disagree": 0}, "on_each_pair's_order": {"agree": 5, "disagree": 1}}, "PBE0-D3(BJ) against ωB97M-V": {"on_each_member's_sign": {"agree": 4, "disagree": 0}, "on_each_pair's_order": {"agree": 6, "disagree": 0}, "mean_difference": -9.85, "mean_absolute_difference_as_percent_of_the_mean_size": 3.4, "mean_absolute_difference_in_changes_between_members_as_percent_of_their_mean_size": 18.3}, "r²SCAN-D4 against ωB97M-V": {"on_each_member's_sign": {"agree": 4, "disagree": 0}, "on_each_pair's_order": {"agree": 6, "disagree": 0}, "mean_difference": -23.7, "mean_absolute_difference_as_percent_of_the_mean_size": 8.3, "mean_absolute_difference_in_changes_between_members_as_percent_of_their_mean_size": 18.8}, "ωB97M(2) against ωB97M-V": {"on_each_member's_sign": {"agree": 4, "disagree": 0}, "on_each_pair's_order": {"agree": 5, "disagree": 1}, "mean_difference": 14.7, "mean_absolute_difference_as_percent_of_the_mean_size": 5.1, "mean_absolute_difference_in_changes_between_members_as_percent_of_their_mean_size": 35.6}, "CCSD(T) against ωB97M-V": {"on_each_member's_sign": {"agree": 4, "disagree": 0}, "on_each_pair's_order": {"agree": 5, "disagree": 0, "too_close_to_tell": 1}, "mean_difference": 7.23, "mean_absolute_difference_as_percent_of_the_mean_size": 3.3, "mean_absolute_difference_in_changes_between_members_as_percent_of_their_mean_size": 20.1}}}]}